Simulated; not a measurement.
{"conductor": "Ta2N (anti-CdI2 type)", "space_group": "P-3m1 (164)", "shape": "a free-standing (10-10) film with both faces ending in Ta that, as cut, lies 0.89 Å above the next layer, of Ta", "atoms_in_the_bare_cut's_repeat": "Ta14N6", "nominal_thickness_nm_at_r²SCAN's_lattice": 1.78, "series": ["The (10-10) films of Ta2N (anti-CdI2 type) with both faces ending in Ta that, as cut, lies 0.89 Å above the next layer, of Ta", "Conductors' bare films of about 1.8 nm in thickness"], "about": "The ballistic conductance counts the channels that are open along the current, with the atoms at rest. It's the most that this perfect periodic structure could pass, with ideal contacts, and isn't a resistivity: a real line conducts far less once it's longer than a mean free path, and roughness can scatter its surface's states most.", "method": "Plane-wave PAW DFT in VASP, in r²SCAN, PBEsol, RPBE and PBEsol+SOC, at 450 eV, with the datasets N and Ta_pv, about 15 Å of vacuum and no dipole correction. The structure is r²SCAN's, and in PBEsol and RPBE it's scaled evenly to that method's own bulk volume, without being relaxed again. PBEsol+SOC adds spin–orbit coupling to PBEsol's converged potential, without further self-consistency. The self-consistent run, which gives the work function, has a Gaussian smearing of 0.06 eV, and k-points that span 60 Å or more. In its fixed potential we took the bands and their slopes at 150 k-points in r²SCAN. Our own script then continued each level linearly across its cell of that mesh, found the chemical potential at 300 K, and averaged the number of open channels over the electrons' energies. The bulk's values are calculated likewise, along the same direction. The nominal thickness is that of a layer that holds the conductor's atoms at the bulk's mean volume for an atom. The excess energy is at 0 K, over as much of the bulk crystal as its atoms make, with the rest as Ta metal. That is a lower bound, as the conductor may form a richer compound before it can stand beside that element. 1 fΩ m² is 10⁻¹⁵ Ω m², and one quantum is 77.5 µS.", "structure_found_by": "It's a flat cut through the crystal. It keeps r²SCAN's bulk lattice along its plane, in the shortest repeat. PBEsol relaxed all its atoms, both as cut and from a shaken start with no symmetry. The shaken one ended no lower, to within 7 meV, so r²SCAN then relaxed the other. Longer repeats and other packings weren't searched, so it needn't be the lowest form, and a real film might reconstruct or break up. r²SCAN's relaxation has 0.1 eV of smearing, and k-points that span 40 Å or more. With those it also tried a start with parallel moments and one with mixed signs. The cell is 0.015 eV lower with moments, so it was relaxed again with them, and the other methods start from those. Each method's final run also started from larger moments, whose state is taken, with no further relaxation, if it's over 3 meV lower. Another magnetic order may be lower still.", "tests": "Our sums gave free electrons' exact conductance within 1% in one, two and three dimensions, but they can miscount at a node or a small gap, usually upwards, unless the mesh there is very fine. Several metals' bulk conductances are within about 1% of those that a second code, our DFT code, gave by another method, and CoSi's and CuAl2's within 3%. A finer mesh moved most tested bulks' by at most about 1%. In seven films, of Cu, Ru, Mo, NiAl, MoP, CoSi and NbAs, a cutoff of 600 eV, 5 Å more vacuum, denser k-points or a finer mesh for the bands moved r²SCAN's conductance by at most 1.1%, its excess energy by 0.4% and its work function by 0.03 eV (0.7%). ", "lab_check": "The conductance hasn't been checked against measurements. The work functions missed our check, on 24 clean faces of ten elements, in films of 1.5 nm or more, against Derry, Kern and Worth's recommended values (as arXiv:1902.07811 quotes them). On average r²SCAN's were 0.28 eV (5.9%) off, PBEsol's 0.20 eV (4.2%) and RPBE's 0.41 eV (8.7%), mostly too low, where our mark was 5%. Their changes between faces were 38 to 43% off, against a mark of 35%, though about 89% had the right sign.", "doubts": ["Some of these results are doubtful; see the notes after them."], "results": {"r²SCAN": {"ballistic_conductance_along": {"[1-210]": {"in_quanta_of_2e2_over_h_per_nm_of_width": 10.8, "per_area_of_the_cross_section_per_fOhm_m2": 0.473, "the_bulk's_per_fOhm_m2": 0.703, "over_the_bulk's": 0.672, "quanta_with_the_chemical_potential_shifted_by_eV": {"-0.2": 10.1, "-0.1": 10.2, "+0.1": 11.5, "+0.2": 12.6}, "percent_in_the_up_spin": 50, "conductivity_over_the_bulk's_if_all_states_had_one_lifetime": 0.355}, "[0001]": {"in_quanta_of_2e2_over_h_per_nm_of_width": 14.0, "per_area_of_the_cross_section_per_fOhm_m2": 0.61, "the_bulk's_per_fOhm_m2": 0.924, "over_the_bulk's": 0.66, "quanta_with_the_chemical_potential_shifted_by_eV": {"-0.2": 14.4, "-0.1": 14.5, "+0.1": 13.9, "+0.2": 15.0}, "percent_in_the_up_spin": 50, "conductivity_over_the_bulk's_if_all_states_had_one_lifetime": 0.388}}, "density_of_states_at_the_chemical_potential_per_eV_and_atom_of_the_conductor": 0.515, "the_bulk's_density_of_states": 0.38, "work_function_eV": 4.24, "excess_energy_eV_per_atom": 0.257, "excess_energy_per_nominal_surface_J_m2": 2.73, "moments_in_the_atoms'_spheres_muB": {"least": -0.22, "most": 0.22, "sum": 0.0}}, "PBEsol": {"lengths_scaled_by": 0.9957, "ballistic_conductance_along": {"[1-210]": {"in_quanta_of_2e2_over_h_per_nm_of_width": 12.4, "per_area_of_the_cross_section_per_fOhm_m2": 0.543, "the_bulk's_per_fOhm_m2": 0.692, "over_the_bulk's": 0.785, "quanta_with_the_chemical_potential_shifted_by_eV": {"-0.2": 12.3, "-0.1": 12.6, "+0.1": 13.4, "+0.2": 13.8}, "conductivity_over_the_bulk's_if_all_states_had_one_lifetime": 0.424}, "[0001]": {"in_quanta_of_2e2_over_h_per_nm_of_width": 15.6, "per_area_of_the_cross_section_per_fOhm_m2": 0.683, "the_bulk's_per_fOhm_m2": 0.911, "over_the_bulk's": 0.75, "quanta_with_the_chemical_potential_shifted_by_eV": {"-0.2": 14.9, "-0.1": 15.6, "+0.1": 15.8, "+0.2": 15.3}, "conductivity_over_the_bulk's_if_all_states_had_one_lifetime": 0.417}}, "density_of_states_at_the_chemical_potential_per_eV_and_atom_of_the_conductor": 0.573, "the_bulk's_density_of_states": 0.377, "work_function_eV": 4.3, "excess_energy_eV_per_atom": 0.271, "excess_energy_per_nominal_surface_J_m2": 2.91, "moments_in_the_atoms'_spheres_muB": "none"}, "RPBE": {"lengths_scaled_by": 1.009, "ballistic_conductance_along": {"[1-210]": {"in_quanta_of_2e2_over_h_per_nm_of_width": 11.8, "per_area_of_the_cross_section_per_fOhm_m2": 0.512, "the_bulk's_per_fOhm_m2": 0.679, "over_the_bulk's": 0.754, "quanta_with_the_chemical_potential_shifted_by_eV": {"-0.2": 12.1, "-0.1": 12.3, "+0.1": 12.7, "+0.2": 13.1}, "conductivity_over_the_bulk's_if_all_states_had_one_lifetime": 0.409}, "[0001]": {"in_quanta_of_2e2_over_h_per_nm_of_width": 15.3, "per_area_of_the_cross_section_per_fOhm_m2": 0.663, "the_bulk's_per_fOhm_m2": 0.893, "over_the_bulk's": 0.742, "quanta_with_the_chemical_potential_shifted_by_eV": {"-0.2": 14.8, "-0.1": 15.9, "+0.1": 15.0, "+0.2": 15.0}, "conductivity_over_the_bulk's_if_all_states_had_one_lifetime": 0.415}}, "density_of_states_at_the_chemical_potential_per_eV_and_atom_of_the_conductor": 0.588, "the_bulk's_density_of_states": 0.4, "work_function_eV": 4.1, "excess_energy_eV_per_atom": 0.234, "excess_energy_per_nominal_surface_J_m2": 2.45, "moments_in_the_atoms'_spheres_muB": "none"}, "PBEsol+SOC": {"lengths_scaled_by": 0.9957, "ballistic_conductance_along": {"[1-210]": {"in_quanta_of_2e2_over_h_per_nm_of_width": 11.4, "per_area_of_the_cross_section_per_fOhm_m2": 0.5, "the_bulk's_per_fOhm_m2": 0.655, "over_the_bulk's": 0.764, "quanta_with_the_chemical_potential_shifted_by_eV": {"-0.2": 11.6, "-0.1": 11.3, "+0.1": 12.2, "+0.2": 13.0}, "conductivity_over_the_bulk's_if_all_states_had_one_lifetime": 0.392}, "[0001]": {"in_quanta_of_2e2_over_h_per_nm_of_width": 14.5, "per_area_of_the_cross_section_per_fOhm_m2": 0.637, "the_bulk's_per_fOhm_m2": 0.859, "over_the_bulk's": 0.742, "quanta_with_the_chemical_potential_shifted_by_eV": {"-0.2": 14.1, "-0.1": 14.7, "+0.1": 14.6, "+0.2": 14.3}, "conductivity_over_the_bulk's_if_all_states_had_one_lifetime": 0.392}}, "density_of_states_at_the_chemical_potential_per_eV_and_atom_of_the_conductor": 0.569, "the_bulk's_density_of_states": 0.367}}, "agreement_on_the_conductance_per_area": {"[1-210]": {"range_across_methods_as_percent_of_their_mean": 14, "it_is": "below the bulk's in every method"}, "[0001]": {"range_across_methods_as_percent_of_their_mean": 11, "it_is": "below the bulk's in every method"}}, "inside_the_film": {"about": "In r²SCAN. The shares of the conductance along [1-210] weigh each state by its projections on the atoms' spheres, which favour d orbitals.", "layers": 20, "spacings_of_the_top_layers_in_the_bulk_and_here_A": [[0.888, 0.788], [0.888, 0.858], [0.888, 0.9]], "percent_of_the_conductance_by_layer_from_the_top": [["Ta", 10.6], ["Ta", 7.2], ["N", 0.8], ["Ta", 5.4], ["Ta", 5.3], ["N", 0.8], ["Ta", 5.7], ["Ta", 6.5], ["N", 1.0], ["Ta", 6.5], ["Ta", 6.5], ["N", 1.0], ["Ta", 6.5], ["Ta", 5.7], ["N", 0.8], ["Ta", 5.3], ["Ta", 5.4], ["N", 0.8], ["Ta", 7.2], ["Ta", 10.6]]}, "structure_in_r²SCAN": {"repeat_A": [[3.0754, 0.0, 0.0], [0.0, 4.8955, 0.0]], "currents'_directions": {"[1-210]": [1.0, 0.0, 0.0], "[0001]": [0.0, 1.0, 0.0]}, "atoms_A": [["Ta", 1.538, 6.121, 7.622], ["Ta", 0.0, 3.514, 8.41], ["N", 1.538, 4.833, 9.267], ["Ta", 0.0, 6.144, 10.168], ["Ta", 1.538, 3.65, 11.085], ["N", 0.0, 4.897, 11.961], ["Ta", 1.538, 6.155, 12.828], ["Ta", 0.0, 3.626, 13.748], ["N", 1.538, 4.898, 14.61], ["Ta", 0.0, 6.153, 15.498], ["Ta", 1.538, 3.638, 16.402], ["N", 0.0, 4.893, 17.29], ["Ta", 1.538, 6.165, 18.152], ["Ta", 0.0, 3.636, 19.072], ["N", 1.538, 4.894, 19.939], ["Ta", 0.0, 6.141, 20.815], ["Ta", 1.538, 3.647, 21.732], ["N", 0.0, 4.958, 22.633], ["Ta", 1.538, 6.277, 23.49], ["Ta", 0.0, 3.67, 24.278]], "their_moments_muB": [0.21, 0.03, 0.0, 0.01, 0.0, 0.0, 0.0, 0.0, 0.0, -0.01, 0.01, 0.0, 0.0, 0.0, 0.0, 0.0, -0.01, 0.0, -0.03, -0.21]}, "notes_on_the_results": {"doubts": ["It has moments in r²SCAN, unlike the bulk in these runs. r²SCAN tends to overestimate a metal's moments, so they may be too large or spurious.", "The methods differ by over half on the largest moment, which is part of their spread."]}, "run_times": ["r²SCAN relaxation of a bulk crystal, in VASP, 4 runs (1 to 3 atoms): 11 to 266 s each on 16 vCPUs (AMD EPYC, Intel Xeon).", "r²SCAN bands of a bulk crystal, in VASP (3 atoms): 279 s on 32 vCPUs (Intel Xeon).", "PBEsol relaxation of a bulk crystal, in VASP, 4 runs (1 to 3 atoms): 5 to 103 s each on 16 vCPUs (AMD EPYC, Intel Xeon).", "PBEsol bands of a bulk crystal, in VASP (3 atoms): 78 s on 32 vCPUs (AMD EPYC).", "RPBE relaxation of a bulk crystal, in VASP, 4 runs (1 to 3 atoms): 8 to 81 s each on 16 vCPUs (AMD EPYC).", "RPBE bands of a bulk crystal, in VASP (3 atoms): 139 s on 32 vCPUs (AMD EPYC).", "PBEsol bands with spin–orbit coupling of a bulk crystal, in VASP (3 atoms): 361 s on 32 vCPUs (Intel Xeon).", "PBEsol relaxation of a film, in VASP, 2 runs (20 atoms): 793 to 1,374 s each on 16 vCPUs (AMD EPYC).", "r²SCAN relaxation of a film, in VASP, 2 runs (20 atoms): 4,152 to 5,880 s each on 16 vCPUs (Intel Xeon).", "r²SCAN single point of a film, in VASP, 3 runs (20 atoms): 1,887 to 5,395 s each on 16 vCPUs (AMD EPYC, Intel Xeon).", "r²SCAN relaxation of a film, in VASP, which ended unfinished (20 atoms): 3,855 s on 16 vCPUs (AMD EPYC).", "r²SCAN bands of a film, in VASP (20 atoms): 6,451 s on 16 vCPUs (AMD EPYC).", "r²SCAN single point of a bulk crystal, in VASP, 2 runs (1 to 3 atoms): 65 to 637 s each on 16 vCPUs (AMD EPYC, Intel Xeon).", "PBEsol bands of a film, in VASP (20 atoms): 4,863 s on 16 vCPUs (AMD EPYC).", "PBEsol single point of a film, in VASP (20 atoms): 2,357 s on 16 vCPUs (Intel Xeon).", "PBEsol single point of a bulk crystal, in VASP, 2 runs (1 to 3 atoms): 13 to 134 s each on 16 vCPUs (AMD EPYC).", "RPBE bands of a film, in VASP (20 atoms): 5,006 s on 16 vCPUs (AMD EPYC).", "RPBE single point of a film, in VASP (20 atoms): 2,061 s on 16 vCPUs (AMD EPYC).", "RPBE single point of a bulk crystal, in VASP, 2 runs (1 to 3 atoms): 8 to 131 s each on 16 vCPUs (AMD EPYC).", "PBEsol bands with spin–orbit coupling of a film, in VASP (20 atoms): 8,125 s on 16 vCPUs (Intel Xeon)."]}